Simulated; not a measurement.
{"formula": "Sr3Au2Sn2", "space_group": "C2/m", "property": "relaxed structure and formation energy", "method": {"name": "r²SCAN", "program": "dft", "known_error": "On alloys and other crystals with few anions or none in our tests, it missed measured formation enthalpies by 0.05 eV per atom and volumes by 1.5% on average. Its competing phases and elements may have used any of our builds. Put on one zero, their energies agreed within 0.13 meV per atom in nine of ten, but about one magnetic run in fifty ended in another state."}, "notes": ["A learned potential took the relaxation's first steps, and DFT finished it. No distortion of lower symmetry was looked for, except any that an order of spins or orbitals brings, so the crystal may be unstable against one.", "The values with spin–orbit coupling rest on a further run, with no atom moved. All the others leave it out.", "The hull is built from a list of measured and predicted phases of these elements, in the same method. Most of those were relaxed by a learned potential and then loosely by DFT, which in a few left the potential's cell as it was.", "In our tests the cohesive energies of 22 transition metals missed by 0.4 eV per atom on average, and a compound carries its elements' errors in proportion.", "The states at the Fermi level are averaged over about 0.1 eV.", "A label such as Sr1 counts that element's sites, in the structure's order.", "The formation energy is relative to fcc Sr (ferromagnetic in r²SCAN, unlike the real metal; the moments lower that metal by about 8 meV per Sr atom), fcc Au and grey Sn.", "Our list of phases has no other structure of this formula, so none was compared.", "r²SCAN puts grey tin, the reference for Sn, about 0.1 eV per atom too far below white tin, the metal (against the real difference in Mehl et al., arXiv:2010.07168). So a metal's formation energy can be about 0.1 eV too high for each Sn atom, as our fit to measured intermetallics also finds, with a wide scatter. That changes its energy above the hull only where elemental Sn is a competing phase."], "values": {"formation_energy_eV_per_atom": -0.778, "energy_above_hull_meV_per_atom": 33, "cohesive_energy_eV_per_atom": 3.46, "band_gap_eV": 0.0, "states_at_fermi_level_per_eV_per_atom": 0.38, "unenhanced_sommerfeld_coefficient_mJ_per_K2_per_mol_of_atoms": 0.91, "density_g_per_cm3": 6.88, "volume_Å3_per_atom": 30.83, "magnetic_order": "none", "formation_energy_with_spin_orbit_eV_per_atom": -0.779, "band_gap_with_spin_orbit_eV": 0.0, "states_at_fermi_level_with_spin_orbit_per_eV_per_atom": 0.38, "dimensions_of_bonding": 3, "is_polar": false, "nearest_neighbours_Å": {"Au–Sn": 2.82, "Sr–Au": 3.22}, "neighbours": {"Sr1": "6 Au (4 at 3.42 and 2 at 3.61 Å), 4 Sn at 3.57 Å and 2 Sr at 4.02 Å", "Sr2": "3 Au (1 at 3.22 and 2 at 3.23 Å), 5 Sn (1 at 3.41, 2 at 3.46 and 2 at 3.49 Å) and 1 Sr at 4.02 Å", "Au": "1 Sn at 2.82 Å, 2 Au at 2.87 Å and 6 Sr at 3.22 to 3.61 Å", "Sn": "1 Au at 2.82 Å, 1 Sn at 2.91 Å (Au–Sn–Sn 102°) and 7 Sr at 3.41 to 3.57 Å"}, "lowest_mixture_of_other_formulas": [{"formula": "SrAuSn", "space_group": "Pnma", "share_of_atoms": 0.429, "formation_energy_eV_per_atom": -0.815, "structure_is_from": "the Materials Project"}, {"formula": "SrAu", "space_group": "P2_1/m", "share_of_atoms": 0.286, "formation_energy_eV_per_atom": -0.822, "structure_is_from": "the Materials Project"}, {"formula": "SrSn", "space_group": "Cmcm", "share_of_atoms": 0.286, "formation_energy_eV_per_atom": -0.795, "structure_is_from": "the Materials Project"}], "energy_above_that_mixture_meV_per_atom": 33}, "structure": {"cell": {"a": 11.925, "b": 4.752, "c": 8.067, "beta": 109.24}, "sites": [["Sr", "2a", 0, 0, 0], ["Sr", "4i", 0.1779, 0, 0.6546], ["Au", "4i", 0.3153, 0, 0.0714], ["Sn", "4i", 0.4636, 0, 0.6552]], "relaxed_in": "r²SCAN", "before_relaxation": {"source": "a calculated one from the Alexandria database", "space_group": "C2/m", "cell": {"a": 11.956, "b": 4.79, "c": 8.093, "beta": 108.94}, "sites": [["Sr", "2a", 0, 0, 0], ["Sr", "4i", 0.1768, 0, 0.6533], ["Au", "4i", 0.316, 0, 0.0709], ["Sn", "4i", 0.4622, 0, 0.6555]]}}, "notes_on_the_results": {"notes": ["The relaxed crystal is itself among the listed phases, one from Alexandria.", "No lower state came from starting with parallel or opposed spins."]}, "run_times": {"relaxation_and_ground_state": ["The learned potential PET-MAD, first guess at the structure, which DFT may not use (7 atoms): 15 s on 4 vCPUs (AMD EPYC).", "r²SCAN single point, 9 runs (7 atoms): from 14 s (192 k-points, light settings) to 62 s (192 k-points, spin-polarised, light settings) on 4 vCPUs (Intel Xeon), summing to 4.1 min.", "r²SCAN single point, 5 runs: from 10 s (7 atoms, 480 k-points) to 17 s (14 atoms, 120 k-points, spin-polarised, light settings) on 16 vCPUs (AMD EPYC), summing to 67 s.", "r²SCAN relaxation (7 atoms, 192 k-points, 6 steps): 8 s on 16 vCPUs (AMD EPYC).", "r²SCAN single point with band energies (7 atoms, 192 k-points, bands at 282 k-points): 10 s on 16 vCPUs (AMD EPYC).", "r²SCAN single point with density of states (7 atoms, 108 k-points, 864-point k-mesh for the density of states): 7 s on 16 vCPUs (Intel Xeon).", "r²SCAN+SOC single point with density of states (7 atoms, 108 k-points, 864-point k-mesh for the density of states): 25 s on 16 vCPUs (Intel Xeon).", "Together these used 49 vCPU-minutes."]}}